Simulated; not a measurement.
{"formula": "ScNiBi", "space_group": "F-43m", "property": "point defect", "of": {"defect": "Ni vacancy"}, "method": {"name": "r²SCAN supercell at one k-point, searched from several starting structures in PBEsol, corrected for its size, and set against HSE06's band edges", "program": "VASP 6.6.1, with our DFT code for the band edges and the permittivity, and pydefect 0.10.1 for the correction", "known_error": "This sort of defect wasn't checked systematically, but donors' levels deeper than 0.1 eV were 0.4 eV from measured ones on average, and anion vacancies' 0.6 eV; formation energies were 0.5 eV off for Schottky and Frenkel pairs, nearly all in halides, and a like calculation of neutral oxygen vacancies was 0.8 eV off."}, "notes": ["Charges from +2 to −2 were calculated, in a supercell of 48 atoms whose images lie 10.8 Å apart. There, at one mean-value k-point, away from Γ, VASP relaxed ten defect structures with PBEsol, and then, with r²SCAN, the best at each charge that the defect held. A relaxation stops, often at its first step in the second functional, once it is predicted to gain under 4 meV more in the first or 8 meV in the second, and that gain is counted. One that runs out of steps may have up to 50 meV left. The size correction (after Kumagai and Oba) uses a static permittivity of 24.", "The remaining notes are on the crystal's structure and ground state.", "Without spin–orbit coupling, the gap in r²SCAN of a compound of Pb, Bi or Po can be far wider than the real one, as it is in PbTe and Bi₂Te₃."], "values": {"host_band_gap_eV": 0.26, "stable_charges": [0], "transition_levels": [], "formation_energy_with_fermi_level_at_valence_band_top_eV": {"0": 0.37}, "formation_energy_with_fermi_level_in_mid_gap_eV": 0.37, "growth_for_these_energies": {"favours_the_defect": "most", "chemical_potentials_from_elements_at_0_K_eV": {"Ni": -0.41}, "in_equilibrium_with": ["solid ScBi from our own calculations"]}, "opposite_growth": {"chemical_potentials_from_elements_at_0_K_eV": {"Ni": 0.0}, "in_equilibrium_with": ["elemental Ni"], "adds_to_formation_energy_eV": 0.41}}, "structure": {"cell": {"a": 6.21}, "sites": [["Sc", "4a", 0, 0, 0], ["Ni", "4c", 0.25, 0.25, 0.25], ["Bi", "4b", 0.5, 0.5, 0.5]], "relaxed_in": "r²SCAN", "starting_structure": "a calculated one from the Materials Project"}, "ground_state": {"method": "r²SCAN", "program": "our DFT code", "energy_above_hull_meV_per_atom": 0, "magnetic_order": "none"}, "notes_on_the_results": {"notes": ["Aligned by the mean electrostatic potential, HSE06's valence-band top lies 0.02 eV below r²SCAN's, and its conduction-band bottom 0.01 eV below r²SCAN's, whose gap is 0.25 eV with the supercell's settings. These values leave out spin–orbit coupling, which narrows the ground state's gap by 0.05 eV. Unless it is said below, a deep level stays put while those edges move, so its depth changes by that edge's shift.", "The defect is neutral at every Fermi level, with no level in the gap.", "At a charge of 0, its 4 nearest Sc (at first 2.69 Å away) move about 0.05 Å inwards, and its 4 nearest Bi (at first 2.69 Å away) move about 0.05 Å inwards."]}, "run_times": {"this_property": ["Our DFT code, r²SCAN single point (3 atoms, 6×6×6 k-mesh): 5 s on 4 vCPUs (AMD EPYC).", "Our DFT code, HSE06 single point with band energies (3 atoms, 6×6×6 k-mesh, bands at 1 k-point): 13 s on 16 vCPUs (AMD EPYC).", "Our DFT code, r²SCAN single point with band energies (3 atoms, 7×7×7 k-mesh, bands at 4 k-points): 6 s on 4 vCPUs (AMD EPYC).", "Our DFT code, r²SCAN DFPT Γ-point phonons, permittivity and Born charges with their ground state (3 atoms, 7×7×7 k-mesh, further k-points of its own for the field's response): 20 s on 4 vCPUs (AMD EPYC).", "pydefect, finite-size charge corrections, 8 runs: 2 s each on 4 vCPUs, summing to 16 s.", "Its runs, timed or not, include those on the perfect crystal, and any on an element, but not those behind its hull of competing phases."]}}